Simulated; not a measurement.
{"formula": "CsLiSO4", "space_group": "Pnma", "property": "the elastic constants, and the bulk, shear and Young's moduli", "method": {"name": "small strains, starting from the crystal as relaxed in BLYP", "program": "our DFT code", "run_in": "BLYP", "as_run": ["Our DFT code strained the relaxed crystal, in BLYP."], "in_general": "The cell is strained slightly along each independent direction, its atoms are relaxed, and the elastic constants are read from the stresses, in the ground state's own method and magnetic order. The moduli are Hill's means for a dense polycrystal at 0 K. They say how a perfect crystal gives at first, and nothing of when it yields or breaks. Our DFT code, VASP or ABINIT gives the forces and stresses, and our own scripts fit the constants to them. Outside our DFT code they also relax the atoms, and they correct VASP's stress for its cutoff."}, "notes": ["Our DFT code strained the relaxed crystal, in BLYP."], "caution": "Some of these results are doubtful; see the notes after them.", "values": {"bulk_modulus_in_GPa": null, "shear_modulus_in_GPa": null, "Young's_modulus_in_GPa": null}, "structure": {"cell": {"a": 9.168, "b": 5.57, "c": 9.749}, "sites": [["Cs", "4c", 0.0108, 0.25, 0.203], ["Li", "4c", 0.334, 0.25, 0.9083], ["S", "4c", 0.2072, 0.25, 0.5774], ["O", "4c", 0.0461, 0.25, 0.6009], ["O", "4c", 0.2859, 0.25, 0.7122], ["O", "8d", 0.2483, 0.5305, -0.0026]], "relaxed_in": "BLYP", "starting_structure": "a measured one from the Crystallography Open Database"}, "notes_on_the_results": {"notes": ["Stiffness: a strain of about 1% moves atoms by up to 0.37 Å, too far for the stresses to be taken as linear in it, so there are no reliable elastic constants. The crystal is very soft along that motion, or unstable. Atoms of the site O2 move furthest, one of them roughly along [1−20], under the strain ε₁ = −1%, ε₄ = −1.5% (x along a and y in the plane of a and b).", "A linear fit to the stresses all the same gives, in GPa, C₁₁ = 43.4, C₁₂ = 2.2, C₁₃ = 3.9, C₂₂ = 56.2, C₂₃ = 26.4, C₃₃ = 48.8, C₄₄ = 14.6, C₅₅ = 14.0, C₆₆ = 8.0 (atoms relaxed under strains of about 1%, x along a and y in the plane of a and b). Hill's mean of those gives a bulk modulus of 22.9 GPa and a shear modulus of 14.0 GPa. These numbers may be far off, and don't count as results."]}, "run_times": {"this_calculation": ["Our DFT code, BLYP relaxation in a fixed cell for the elastic constants, 6 runs (28 atoms, 54 k-points): from 56 s (10 steps) to 97 s (14 steps) on 16 vCPUs, summing to 7.5 min."]}}